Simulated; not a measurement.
{"formula": "V6O13", "space_group": "C2/m", "property": "relaxed structure and ground state", "method": {"name": "PBE0", "program": "dft", "in_general": "The crystal is relaxed with density functional theory in a plane-wave PAW code, using PBE0, a hybrid functional with a quarter of exact exchange, with spin. DFT starts from a learned potential's guess (PET-MAD or PET-OMat) where that lies near the starting structure, and from the starting structure too where the guess goes far. A few collinear magnetic orders are tried wherever a moment survives, and the relaxation keeps the starting symmetry unless such an order lowers it. All this is at 0 K, for perfectly ordered crystals, without zero-point energy, spin–orbit coupling, a Hubbard U or long-range dispersion forces. Here r²SCAN relaxes each crystal first and searches its magnetic orders. PBE0 then relaxes it again on a coarser k-mesh, and its energy is corrected to the usual mesh by the change that r²SCAN shows between the two. In HSE06, where we tested it, that leaves an error of about 2 meV per atom in an insulator, and up to 20 in a metal. Where both functionals give a crystal no moments and a gap of over 0.15 eV, and r²SCAN shows that the coarser mesh displaces its structure, that is corrected in the same way."}, "notes": ["PBE0 began from r²SCAN's result, and ran on a coarser k-mesh. Its energy is corrected to the usual mesh by the change that r²SCAN shows between the two, which in a metal leaves it uncertain by 5 to 20 meV per atom."], "values": {"volume_Å3_per_atom": 11.37, "density_g_per_cm3": 3.95, "band_gap_eV": 0.0, "magnetic_order": "ferromagnetic", "net_spin_moment_μB_per_formula_unit": 4.0, "largest_atomic_spin_moment_μB": 0.83}, "structure": {"cell": {"a": 11.897, "b": 3.638, "c": 10.169, "beta": 100.95}, "sites": [["V", "4i", 0.0858, 0, 0.6414], ["V", "4i", 0.1471, 0, 0.0044], ["V", "4i", 0.2149, 0, 0.3635], ["O", "2a", 0, 0, 0], ["O", "4i", 0.0581, 0, 0.4039], ["O", "4i", 0.1128, 0, 0.8031], ["O", "4i", 0.1776, 0, 0.1999], ["O", "4i", 0.2456, 0, 0.5898], ["O", "4i", 0.3206, 0, 0.9989], ["O", "4i", 0.3814, 0, 0.3836]], "relaxed_in": "PBE0", "starting_structure": "a measured one from the Crystallography Open Database", "before_relaxation": {"space_group": "C2/m", "cell": {"a": 11.922, "b": 3.68, "c": 10.138, "beta": 100.87}, "sites": [["V", "4i", 0.0874, 0, 0.6369], ["V", "4i", 0.1482, 0, 0.0004], ["V", "4i", 0.2132, 0, 0.3651], ["O", "2a", 0, 0, 0], ["O", "4i", 0.0626, 0, 0.4086], ["O", "4i", 0.114, 0, 0.8031], ["O", "4i", 0.1782, 0, 0.2006], ["O", "4i", 0.251, 0, 0.5923], ["O", "4i", 0.3212, 0, 0.9948], ["O", "4i", 0.3819, 0, 0.3878]]}}, "measured": ["Measured at an unlisted temperature: a = 11.922 Å, b = 3.680 Å, c = 10.138 Å and β = 100.87° (Dernier, Materials Research Bulletin 9, 955, 1974; COD 1542187). The relaxed volume is 1.1% smaller. In the measured cell, the relaxed fractional coordinates put every atom within 0.07 Å of its measured place."], "notes_on_the_results": {"notes": ["Relaxed V₆O₁₃: space group C2/m, 19 atoms in the primitive cell, 11.37 Å³ per atom, 3.95 g/cm³", "Neighbours: V1 has 6 O (5 at 1.61 to 2.07 and 1 at 2.37 Å) [VO₆ octahedron, uneven bonds, angles 72 to 106°]. V2 has 6 O at 1.74 to 2.08 Å [VO₆ octahedron, uneven bonds, angles 78 to 102°]. V3 has 6 O (1 at 1.64, 4 at 1.92 to 1.98 and 1 at 2.26 Å) [VO₆ octahedron, uneven bonds, angles 76 to 105°]. O1 has 2 V at 1.74 Å (180° apart). O2 has 3 V (1 at 1.69, 1 at 1.98 and 1 at 2.37 Å, the nearest two 153° apart). O3 and O4 have 2 V (1 at 1.61 to 1.64 and 1 at 1.95 to 2.01 Å) (175 to 180° apart). O5 has 4 V (2 at 1.92, 1 at 2.07 and 1 at 2.26 Å). O6 and O7 have 3 V at 1.86 to 2.08 Å. The shortest V–V distance is 3.00 Å.", "Formation energy: −2.509 eV per atom, from bcc V (space group Im-3m) and O₂ molecules.", "Magnetism: undecided, since PBE0 can't rank its best parallel and opposed orders. The results here are for the one that is ferromagnetic, with a net moment of 4.00 μB per formula unit (μ₀M = 0.216 T). The pairs that O bridges at over 140° are V–O–V at 3.48 to 3.64 Å (143 to 180°). The moments within atomic spheres, whose radii are about 0.4 of each atom's shortest bond and so grow with it, are V1 0.10, V2 0.83, V3 0.72, O1 −0.24, O2 −0.04, O3 −0.03, O4 −0.08, O6 −0.11 μB. r²SCAN searched the magnetic orders from 35 collinear starts, and its best with opposed spins was then relaxed in PBE0 too. In PBE0 that lies 0.3 meV per magnetic atom above parallel spins, give or take 95 on these k-meshes, which is too little to rank them. In r²SCAN itself, the best order with opposed spins lies 1.4 meV per magnetic atom above parallel spins.", "r²SCAN had relaxed the crystal to 11.36 Å³ per atom.", "Band gap (PBE0): none, so it is a metal. The run keeps the crystal's symmetry, so it would miss a gap that needs orbitals or charges to order."]}, "run_times": {"this_calculation": ["r²SCAN single point, 32 runs: from 11 s to 1.9 min (both of those: 19 atoms, 96 k-points, spin-polarised, light settings) on 4 vCPUs, summing to 26 min.", "r²SCAN single point, 6 runs (spin-polarised): from 10 s (38 atoms, 48 k-points, light settings) to 46 s (38 atoms, 216 k-points) on 16 vCPUs, summing to 2.6 min.", "r²SCAN single point, 2 runs (spin-polarised): 3 s (38 atoms, 48 k-points, light settings) and 4 s (19 atoms, 432 k-points) on one H100 GPU.", "r²SCAN relaxation (19 atoms, 180 k-points, spin-polarised, 7 steps): 20 s on 16 vCPUs (AMD EPYC).", "r²SCAN relaxation, 2 runs (19 atoms, 200 k-points, spin-polarised): 4 s (5 steps) and 5 s (6 steps) on one H100 GPU.", "r²SCAN single point, 4 runs (spin-polarised, light settings): from 29 s to 2.6 min (both of those: 19 atoms, 96 k-points) on 4 vCPUs, summing to 6.3 min.", "r²SCAN+U single point, 26 runs: from 11 s (19 atoms, 30 k-points, spin-polarised, light settings) to 89 s (38 atoms, 48 k-points, spin-polarised, light settings) on 4 vCPUs, summing to 14 min.", "r²SCAN+U single point, 5 runs (spin-polarised, light settings): from 8 s (19 atoms, 96 k-points) to 29 s (38 atoms, 48 k-points) on 16 vCPUs, summing to 79 s.", "r²SCAN+U single point, 2 runs (spin-polarised): 4 s (19 atoms, 432 k-points) and 4 s (38 atoms, 216 k-points) on one H100 GPU.", "r²SCAN+U search for the lowest filling of the orbitals, 2 runs (19 atoms, 15 k-points, spin-polarised, light settings): 12 to 81 s each on 4 vCPUs (Intel Xeon).", "r²SCAN+U single point, 6 runs (spin-polarised, light settings): from 56 s (19 atoms, 96 k-points) to 3.5 min (38 atoms, 48 k-points) on 4 vCPUs, summing to 12 min.", "r²SCAN+U single point, 7 runs (spin-polarised, light settings): from 19 s (19 atoms, 96 k-points) to 66 s (38 atoms, 48 k-points) on 16 vCPUs, summing to 4.7 min.", "r²SCAN+U single point, 3 runs (38 atoms, 48 k-points, spin-polarised, light settings): 10 to 16 s each on one H100 GPU, summing to 37 s.", "PBE0 single point, 2 runs (19 atoms, 48 k-points, spin-polarised): 4.6 to 9.3 min each on 16 vCPUs (AMD EPYC).", "PBE0 single point, 2 runs (38 atoms, 24 k-points, spin-polarised): 9.1 to 20 min each on 32 vCPUs (AMD EPYC).", "PBEsol+U single point, 8 runs (spin-polarised): from 8 s (19 atoms, 15 k-points) to 59 s (38 atoms, 12 k-points) on 4 vCPUs, summing to 2.7 min.", "PBEsol+U search for the lowest filling of the orbitals, 2 runs (spin-polarised, light settings): 43 s (19 atoms, 15 k-points) and 5.0 min (38 atoms, 12 k-points) on 4 vCPUs.", "PBE0 relaxation (19 atoms, 48 k-points, spin-polarised, 9 steps): 22 min on 16 vCPUs (AMD EPYC).", "PBE0 relaxation (38 atoms, 24 k-points, spin-polarised, 9 steps): 60 min on 32 vCPUs (Intel Xeon).", "Together these used 64 vCPU-hours and 61 s of an H100."]}}